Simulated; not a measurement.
{"formula": "Nb4ZnGeC2", "space_group": "P-6m2", "property": "optical response and colour of a metal", "method": {"name": "r²SCAN", "program": "dft", "known_error": "In our tests on 21 metals, its reflectance near 633 nm missed the measured one by 4 percentage points in the median, but by 19 to 28 in copper, TiN and AuAl₂, and in an earlier test by 38 in VN."}, "notes": ["The spectrum is that of independent particles, without local fields or spin–orbit coupling. The free electrons' damping isn't calculated, but taken as 0.1 eV. The transitions between bands are smeared by 0.1 eV, and their lifetimes, which would smooth peaks and dips, are left out.", "A reflectance is a flat surface's at normal incidence, and the colour is that of its mirror reflection in daylight. They and ε are means over polarisations. The film is free-standing and has that mean ε, and the sunlight is AM1.5G. The sphere is far smaller than the wavelength, and a value for a range is a mean over photon energy. The dip is the lowest clear local minimum from 390 to 750 nm, and its place is only rough.", "The lowest plasmon is taken as the first energy at which ε₁ rises through zero with an ε₂ under 2, or under 5 if that zero is sharp. The strongest peak of energy loss can lie far higher. Over 8 eV ε₁ often grazes zero, so the plasmon can be many eV wide, and another zero could have counted. Its energy hasn't been tested against measurement."], "structure": {"cell": {"a": 3.203, "c": 13.024}, "sites": [["Nb", "2g", 0, 0, 0.3477], ["Nb", "2h", "1/3", "2/3", 0.1666], ["Zn", "1a", 0, 0, 0], ["Ge", "1d", "1/3", "2/3", 0.5], ["C", "2i", "2/3", "1/3", 0.2544]], "relaxed_in": "r²SCAN", "starting_structure": "a calculated one from the Open Quantum Materials Database"}, "values": {"unscreened_plasma_energy_of_free_electrons_eV": 2.82, "least_unscreened_plasma_energy_over_polarisations_eV": 2.38, "polarisation_of_plasmon_and_onset": "across c", "lowest_plasmon_eV": 18.85, "interband_onset_eV": null, "reflectance_percent": {"450 nm": 45, "550 nm": 50, "633 nm": 51, "650 nm": 50}, "permittivity_at_633_nm": {"ε1": 4.6, "ε2": 20}, "dip_in_reflectance": {"wavelength_nm": 480, "reflectance_percent": 45}, "interband_ε2": {"0.5 eV": 83, "0.75 eV": 61, "1 eV": 45, "1.25 eV": 34, "1.5 eV": 27, "2 eV": 20, "3 eV": 18, "5 eV": 9.7}, "colour_CIELAB": {"L*": 76, "a*": 1, "b*": 5, "C*": 5}, "sunlight_absorbed_by_an_opaque_piece_percent": 43, "daylight_through_a_10_nm_film_percent": 25, "width_of_hyperbolic_range_eV": 0.0, "absorption_of_a_small_sphere_in_water_um2_per_um3": {"400 to 700 nm": 13, "700 to 1350 nm": 5.1}, "mean_interband_ε2_from_800_to_2500_nm": 48}, "ground_state": {"method": "r²SCAN", "program": "dft", "energy_above_hull_meV_per_atom": 82, "magnetic_order": "none"}, "notes_on_the_results": {"notes": ["The DFT code found the electrons' ground state again for the spectrum, with its own PAW datasets, at the structure that an earlier build had relaxed. The spectrum's ε₁ includes, at each photon energy, the part from the empty bands above those that are summed, and from the atoms' cores where their datasets allow that.", "The free electrons' plasma energy is 2.82 eV (3.0 across c and 2.4 along c). The plasmon is given for light polarised across c, where the crystal conducts best. That polarisation's ε₁ first rises through zero at 0.36 eV, but with an ε₂ of 92 that is too damped to count as a plasmon. The lowest zero that is sharp, or has little loss, is the plasmon at 18.85 eV.", "Up to 8 eV, the mean ε₂ of the transitions between bands has local peaks of 12 at 5.3 eV and 11 at 6.4 eV. For light polarised across c, the ε₂ of the transitions between bands is already over 1 at 0.3 eV, the lowest energy that is looked at, so no onset is given. A clear window, in which it stays under 1 just above the plasmon, is looked for only where the plasmon lies under 5 eV.", "The absorption of a small sphere of it in water has no strong, clear peak between 0.5 and 5 eV, but rises to 41 μm² per μm³ by 5 eV. The sphere's plasmon needs ε₁ near −3.5 and a small ε₂.", "From 5.35 eV to 6.43 eV, ε₁ is negative for one polarisation and positive for another, and that is the widest of several such stretches. But to count as hyperbolic it has to be larger in size than ε₂ in both, and no such range is 0.05 eV wide. Within that stretch it comes nearest at 5.65 eV, where ε is −1.5 + 9.6i across c and 1.5 + 9.7i along c.", "ε₁ only grazes zero at the plasmon of 18.85 eV, so a small change in ε₁ would remove that crossing. At energies just above the plasmon it stays under 0.03, and it turns negative again at 19.01 eV. Its widest positive stretch after that is from 20.65 eV to the spectrum's end, at 24.00 eV."]}, "run_times": {"this_property": ["r²SCAN single point with independent-particle optics (8 atoms, 784 k-points, 57 empty bands, k·p interpolation between the k-points): 19 s on 16 vCPUs (Intel Xeon)."]}}